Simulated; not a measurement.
{"formula": "Hf3SiO8", "space_group": "P-43m", "property": "effective masses", "method": {"name": "r²SCAN without spin–orbit coupling or phonons, as the bare bands' conductivity masses, averaged over each edge's carriers at 300 K", "program": "The DFT code and BoltzTraP2 26.3.1"}, "notes": ["The distance to the next band is the least at one k-point, among the states within 0.1 eV of the edge.", "The remaining notes are on the crystal's structure and ground state.", "The gap in r²SCAN is typically 20 to 30% too narrow, by our tests."], "caution": "Some of these results are doubtful; see the notes after them.", "values": {"electron_mass_mₑ": 2.2, "electron_density_of_states_mass_mₑ": 3.4, "effective_density_of_conduction_states_at_300_K_per_cm3": 1.6e+20, "conduction_bottom_at": "Γ", "distance_to_the_next_conduction_band_eV": 0.0, "hole_mass_mₑ": 5.5, "hole_density_of_states_mass_mₑ": 22, "effective_density_of_valence_states_at_300_K_per_cm3": 2.7e+21, "valence_top_at": "X", "distance_to_the_next_valence_band_eV": 0.0}, "structure": {"cell": {"a": 4.999}, "sites": [["Hf", "3c", 0, 0.5, 0.5], ["Si", "1a", 0, 0, 0], ["O", "4e", 0.193, 0.193, 0.193], ["O", "4e", 0.6957, 0.6957, 0.6957]], "relaxed_in": "r²SCAN", "starting_structure": "a calculated one from the Alexandria database"}, "ground_state": {"method": "r²SCAN", "program": "dft", "energy_above_hull_meV_per_atom": 69, "magnetic_order": "none"}, "notes_on_the_results": {"notes": ["Two bands meet at the conduction bottom.", "Two bands meet at the valence top."], "on_the_method": {"known_error": "We have no test on bands as narrow as its holes', whose masses depend strongly on the functional, and whose real carriers often hop as small polarons, while in our tests the electrons' masses of 12 semiconductors were 8% off HSE06's."}}, "run_times": {"this_property": ["r²SCAN single point with band energies, 4 runs (12 atoms, 5×5×5 k-mesh): from 3 s (bands at 1 k-point) to 18 s (bands at 137 k-points) on 4 vCPUs (AMD EPYC), summing to 45 s.", "r²SCAN single point with band energies, 2 runs (12 atoms, 5×5×5 k-mesh, bands at 320 k-points): 18 to 25 s each on 16 vCPUs (AMD EPYC).", "BoltzTraP2, band interpolation and Boltzmann transport (12 atoms, 5 bands, 272 irreducible k-points): 10 s on 4 vCPUs (AMD EPYC).", "Together these used 15 vCPU-minutes."]}}